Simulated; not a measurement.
{"defect": "a dangling bond on Si, backed by three N", "passivant": "H", "place": "1.0 Å into the amorphous Si₃N₄ from interface 2, the N face, (000-1), of Al₀.₂₅Ga₀.₇₅N under Si₃N₄", "stack": "Si₃N₄ on the polar faces of Al₀.₂₅Ga₀.₇₅N", "series": ["one dangling bond's passivants (at H168, a dangling bond on Si, backed by three N) in a stack of Si₃N₄ on the polar faces of Al₀.₂₅Ga₀.₇₅N, by the passivant", "H on the dangling bonds in a stack of Si₃N₄ on the polar faces of Al₀.₂₅Ga₀.₇₅N", "H, at the dangling bond that H168 leaves in a stack of Si₃N₄ on the polar faces of Al₀.₂₅Ga₀.₇₅N, and in stacks of the same bonding, by the channel's share of Al"], "model": "The clean cell has 292 atoms and is 11.5 × 11.5 Å in the plane. It repeats 12 Å of Al₀.₂₅Ga₀.₇₅N and 11 Å of amorphous Si₃N₄, with no vacuum. In the plane the Al₀.₂₅Ga₀.₇₅N has r²SCAN's lattice constant of GaN (a = 3.184 Å). About a quarter of each plane's cations are Al, at random, but its band edges are an ordered alloy's. The film is one small network of about 3.0 g/cm³, which stands in for the glass. 10% of its atoms are H, which its band edges and permittivity leave out. Interface 1 has ten Ga–N and three Al–N bonds to the film. Interface 2 has seven N–Si bonds to the film, with three threefold N atoms left unbonded to it. Both faces' bonding was chosen by counting electrons, to fill every bond and to offset the crystal's polarisation. In r²SCAN the highest filled level, which lies mostly on N in the film, is 0.5 eV over the channel's valence edge. The cell has one twofold N atom, five fourfold N atoms and one fivefold Si atom. The cell has the bonds of a model of Si₃N₄ on the polar faces of GaN. That is one of 48 networks that were annealed by switching bonds under a model of springs, with 21 H atoms on chosen sorts of site. The learned potential PET-MAD relaxed the lowest, and r²SCAN chose among eight for a low energy, a clean gap, a small field in the channel and a usual density. The cell was aged until 47 anneals and pushes with PET-MAD proposed nothing that r²SCAN put 0.01 eV lower. r²SCAN then relaxed its atoms and its period. A real interface has many local structures, and this is only one.", "method": "Plane-wave PAW DFT in our DFT code, with waves that fade out about a cutoff of 510 eV and end at 561, the one k-point (¼, ¼, ¼) and 0.01 eV of Gaussian smearing. The meta-GGA r²SCAN and the screened hybrid HSE06 each relaxed all the atoms, at a fixed lattice. The learned potential PET-MAD, which knows no charge, relaxed 12 starts of the bare defect and 13 with the passivant, and proposed their forms. Rough neutral single points, and then the relaxed states' orbitals, suggested which charges could be stable with the Fermi level between about 0.0 and 5.0 eV on HSE06's scale below. No charge past ±4 was tried, nor past ±2 in a cell that differs from the clean one only by an O atom or an added H. r²SCAN relaxed the likeliest forms, and any that were built by rule, with the charge +1, 0 or −1 when bare and 0 with the passivant. In each charge that the passivated one held, it also relaxed any new form among the lowest two that another learned potential found from those forms and 32 or more distortions. A state of the lone interstitial had counted only by a dangling bond that the defect had made further out, so its charge and those beside it then had two more rounds of the search from distortions. HSE06 relaxed the lowest of them, and further starts. Each charge's lowest state was then solved again with a free spin and a search for lower electronic states. A charge counts only if it stays at the defect, and its periodic images are removed by this study's own solution of Komsa and Pasquarello's model for layered dielectrics. The single points are only of the charges that HSE06 holds. So small a cell can't show a shallow level. A layer's band edges are calculated apart, in the same functional on a k-mesh, and lined up by the potential at its inner atoms. They are the bulk material's, and lack a thin layer's confinement, though a monolayer's are those of the lone sheet. A crystal's have r²SCAN's shift from spin–orbit coupling, which nothing else has, and a glass's lie in the tails of its bands. No energy has vibrations or temperature.", "known_errors": "Against 10 measured activation energies of H₂'s reaction with dangling bonds and of the H's loss, with zero-point terms, HSE06 was 0.35 eV off on average (16% of their size). That missed our marks, but beat predicting no change between like cases. The others' mean misses were: HISS 0.36 eV (17%), r²SCAN 0.39 eV (18%). At the Si and Ge of a channel, its barriers counted from H₂ in the gas were on average 0.33 eV too low (21%), and its energies to free an H atom 0.48 eV too high (18%). Some of the measured barriers count from H₂ dissolved in the oxide, which could move that first error by 0.1 eV (6%) either way. Those are all in Si, SiGe, SiC or SiO₂, and no other material's, passivant's or step's energy was checked. r²SCAN's anharmonic X–H stretches were on average 2.6% from 12 measured ones, some of them on free surfaces. That failed our check, as it did no better between like cases than predicting no change. Against 10 measured levels of dangling bonds at Si and SiC under SiO₂, HSE06 was 0.58 eV off on average (28% of the gap). That failed our check, as it did no better between like cases than predicting no change. On Si its +1/0 levels were on average 0.31 eV too low (28%), and its 0/−1 levels 0.13 eV too high (12%). On SiC those of a C adatom over a second-layer C, which may not be the measured centre, were 2.01 eV too high (62%). On the hollow site, which was tried afterwards, its +1/0 level was 0.43 eV too low (13%), and its 0/−1 level 0.92 eV too high (28%). Against 46 measured levels of main-group defects in bulk crystals, placed in the middle of such stacks' channels, HSE06 gave a value for 43, and was 0.13 eV off on average (7% of the gap). That missed our marks, but beat predicting no change between like cases. Against 24 measured levels of transition metals placed likewise, HSE06 was 0.18 eV off on average (13% of the gap). That passed our check. Against 9 measured levels in insulators, which are less surely assigned, HSE06 gave a value for 7, and was 0.54 eV off on average (8% of the insulator's calculated gap), mostly too low. That missed our marks, but beat predicting no change between like cases. Against 36 measured valence offsets at insulators, HSE06 was 0.73 eV off on average (36% of their size), mostly too low. That missed our marks, but beat predicting no change between like cases. HSE06's isotropic hyperfine couplings were a median of 22% from 9 measured ones. That missed our marks, but beat predicting no change between like cases. This stack's HSE06 barrier for holes from Al₀.₂₅Ga₀.₇₅N into amorphous Si₃N₄, at its (0001) face, is 0.83 eV (19% of the latter layer's calculated gap) under one laboratory's measurement. This stack's HSE06 barrier for electrons from Al₀.₂₅Ga₀.₇₅N into amorphous Si₃N₄, at its (0001) face, is 0.70 eV (94%) over one laboratory's measurement. At the nitride's K centre (a dangling bond on Si with three N behind it), HSE06 had the neutral's spin on that Si, as measured, at 6 of 6 sites, and the measured negative U at 2 of 6 sites (with no value at 1). The mean of its two levels was 1.22 eV too low (27% of the gap). This is no independent check. A 4×4 k-mesh moved r²SCAN's formation energies of seven defects by up to 0.03 eV (about 1%) in a stack on Si that is 12 Å wide, and a Si vacancy's by 0.18 eV (about 5%) in one of 11 Å. The search for forms had one round unless the method says two, and it can miss a lower one, above all in a glass. After one round, a harder search put some charge over 0.1 eV lower in r²SCAN in 18 of 70 random defects, by 0.55 eV on average (19% of those formation energies) and up to 1.3. After two, a third round did so in 8 of 50 others, by 0.47 eV on average (23% of those formation energies) and up to 1.0. A state with fewer than two unpaired electrons had our DFT code's light search for lower electronic states, and its standard one lowered none of 180 such states. In 139 defects, VASP's r²SCAN levels on the same structures differed by 0.02 eV on average (0.8% of the first layer's HSE06 gap). In 73 cases drawn at random, a wider search from another seed found a passivated form over 0.1 eV lower in r²SCAN for 21, by up to 3.44 eV (74% of its binding energy). In 69 cases, VASP's r²SCAN binding energy on the same structures differed by 0.03 eV on average (0.5%).", "notes": ["The passivated site is the clean stack's own, which was built round this H.", "In each charge the search preferred forms in which the passivant stays as a cap on that atom. One with other bonds can be lower.", "At the valence edge the capped site is only metastable, as HSE06 puts it 3.88 eV over the bare defect and a separate proton. The energies given are the capped site's, and no form with the H as a proton beside the bare defect is counted.", "The lone interstitial: In HSE06's charge +1 it brings the new bond N245–H293. In HSE06's charge −1 it brings the new bonds H164–N175 and Si224–H293. In HSE06's charge 0 the defect's rebonding has left Si196 short of a bond, about 7 Å away and 0.7 Å into the amorphous Si₃N₄ from interface 2, the N face, (000-1), of Al₀.₂₅Ga₀.₇₅N under Si₃N₄. In HSE06's charge 0 the defect's rebonding has left Si224 short of a bond, about 4 Å away and 2.4 Å into the amorphous Si₃N₄ from interface 2, the N face, (000-1), of Al₀.₂₅Ga₀.₇₅N under Si₃N₄. In charge 0 an unpaired electron is centred there. A carrier on such an atom counts as staying at the defect, but the place given and the model of the images don't follow it there. In HSE06's charge −1 one of the stack's own H atoms has left its bond (N6–H164), which makes another defect. Its energy and levels include that reaction.", "In HSE06 the valence band of amorphous Si₃N₄ reaches into the gap of Al₀.₂₅Ga₀.₇₅N, to 0.53 eV, so a level or a Fermi level under that lies in that band.", "With the passivant: No other charge was run, as no form had an orbital at the defect that could take one in that range. This cell can't show a shallow level.", "The interstitial H that some binding energies count from isn't at the named place in every charge. In HSE06 its charge −1 lies 3.3 Å into the amorphous Si₃N₄."], "conventions": "Edges, levels and orbitals count from each functional's own valence edge of Al₀.₂₅Ga₀.₇₅N, where that layer comes nearest to the bare defect, though a lone interstitial inside that layer counts from the edge at its own place. A built-in field makes that edge vary with depth, which moves any energy that changes the charge. A binding energy is what it takes to remove the passivant, and a reaction energy is negative where passivation gives energy off. An energy at an edge or at mid-gap has the Fermi level there in Al₀.₂₅Ga₀.₇₅N, and each defect in its lowest held charge. Atoms keep their numbers in the clean stack, added ones follow those, and z runs across the layers. Each near atom is at its periodic image nearest the defect, so a bond may cross the cell's edge. An IAO charge is an atom's charge in our DFT code's intrinsic atomic orbitals.", "band_edges_eV": {"HSE06": {"Al₀.₂₅Ga₀.₇₅N": {"valence": 0.0, "conduction": 3.72}, "amorphous Si₃N₄": {"valence": 0.53, "conduction": 4.98}}, "HISS": {"Al₀.₂₅Ga₀.₇₅N": {"valence": 0.0, "conduction": 4.6}, "amorphous Si₃N₄": {"valence": 0.49, "conduction": 5.76}}, "TASK": {"Al₀.₂₅Ga₀.₇₅N": {"valence": 0.0, "conduction": 3.68}, "amorphous Si₃N₄": {"valence": 0.62, "conduction": 5.13}}, "r²SCAN": {"Al₀.₂₅Ga₀.₇₅N": {"valence": 0.0, "conduction": 2.9}, "amorphous Si₃N₄": {"valence": 0.61, "conduction": 4.17}}, "G₀W₀ from HSE06, in the bulk crystal, on HSE06's scale, with no like correction to the defect's levels": {"known_error": "G₀W₀'s edges aren't shown to be better than the hybrids'. It has no vertex terms or vibrations, its gap of Si is 1.41 eV, or 26% over the 1.12 measured at room temperature, and a start from r²SCAN made seven crystals' gaps 6 to 15% narrower.", "Al₀.₂₅Ga₀.₇₅N": {"valence": -0.83, "conduction": 3.66}}}, "binding_energy_eV": {"against a free H atom": {"with both in charge 0": {"HSE06": 3.94, "HISS": 4.03, "r²SCAN": 3.95}, "at the valence edge": {"HSE06": 0.7, "HISS": 0.45, "r²SCAN": 1.41}, "at mid-gap": {"HSE06": 2.57, "HISS": 2.75, "r²SCAN": 2.86}, "at the conduction edge": {"HSE06": 3.66, "HISS": 3.45, "r²SCAN": 3.95}}, "against interstitial H, as found at one place 5.7 Å into the amorphous Si₃N₄": {"at the valence edge, where HSE06 gives that the charge +1": {"HSE06": -3.88, "r²SCAN": -2.67}, "at mid-gap, where HSE06 gives that the charge +1": {"HSE06": -0.16, "r²SCAN": 0.23}, "at the conduction edge, where HSE06 gives that the charge −1": {"HSE06": 0.67, "r²SCAN": 1.15}}}, "reaction_energy_at_mid-gap_eV": {"exchanging atoms with H₂ molecules": {"HSE06": -0.3, "HISS": -0.49, "r²SCAN": -0.53}}, "effect on the gap of Al₀.₂₅Ga₀.₇₅N": {"bare, it has a deep level in the gap; with the passivant, it is neutral across the gap": ["HSE06", "HISS", "r²SCAN"]}, "lowest_held_charges_as_the_Fermi_level_rises_through_that_gap": {"bare": {"HSE06": ["+1", "0", "−1"], "HISS": ["+1", "0", "−1"], "TASK": ["+1", "0", "−1"], "r²SCAN": ["+1", "0"]}, "passivated": {"HSE06": ["0"], "HISS": ["0"], "r²SCAN": ["0"]}}, "charge_transition_levels_eV": {"bare": {"+1/0": {"HSE06": 3.23, "HISS": 3.58, "TASK": 2.84, "r²SCAN": 2.54}, "0/−1": {"HSE06": 3.44, "HISS": 4.03, "TASK": 3.32, "r²SCAN": 2.93}}, "passivated": "No deep level was found."}, "agreement_of_the_functionals": {"spread_of_the_binding_energy_at_mid-gap": "0.29 eV, or 11% of HSE06's binding energy", "all_give_the_reaction_with_the_elements_one_sign": true, "all_give_one_effect_on_the_gap": true}, "bare_at_mid-gap_in_HSE06": [{"charge": "+1", "net_spin_moment_mu_B": 0, "atoms": [{"atom": "Si167", "bonds_angstrom": {"N259": 1.722, "N248": 1.753, "N8": 1.784, "N7": 1.938}, "bond_angles_degrees": [94.6, 105.6, 111.0, 113.3, 114.6, 116.6], "iao_charge": 1.46, "iao_charge_in_the_clean_stack": 1.28}], "new_bonds_angstrom": {"N7–Si167": 1.94}, "largest_move_of_a_host_atom_angstrom": {"within 5 Å": 1.27, "beyond": 0.14}, "included_correction_for_periodic_images_eV": 0.1}], "passivated_in_HSE06": [{"charge": "0", "net_spin_moment_mu_B": 0, "atoms": [{"atom": "Si167", "bonds_angstrom": {"H168": 1.476, "N259": 1.753, "N8": 1.757, "N248": 1.807}, "bond_angles_degrees": [103.6, 106.6, 109.6, 110.7, 111.6, 114.5], "iao_charge": 1.28, "iao_charge_in_the_clean_stack": 1.28}, {"atom": "H168", "bonds_angstrom": {"Si167": 1.476}, "iao_charge": -0.17, "iao_charge_in_the_clean_stack": -0.17}], "distances_across_the_defect_angstrom": {"Si167–H168": 1.48}, "largest_move_of_a_host_atom_angstrom": {"within 5 Å": 0.01, "beyond": 0.01}, "included_correction_for_periodic_images_eV": 0.0, "near_atoms_angstrom": {"Si167": [0.15, -0.69, 0.2], "H168": [-0.15, 0.69, -0.2], "N8": [0.18, -0.63, 1.95], "N259": [-1.1, -1.8, -0.32], "N248": [1.73, -1.12, -0.56], "N273": [-0.19, -0.54, -2.56], "H163": [-0.64, 2.44, 1.09], "Al23": [-1.15, 0.62, 2.64], "Si195": [-0.72, -2.07, -1.98], "Si189": [1.49, -1.39, -2.3], "H174": [2.34, 1.88, 1.1], "N11": [-0.67, 2.39, 2.11], "Ga26": [1.92, -0.08, 2.63], "Si227": [-1.34, 0.84, -2.92], "N252": [1.88, 1.42, -2.49], "Si219": [3.34, -1.04, 0.09], "Ga20": [-0.22, -2.46, 2.59], "N271": [-0.72, 2.48, -2.47], "Si188": [-2.19, -3.03, 0.3]}}], "hydrogen's_vibrations_in_r²SCAN": {"charge": "0", "stretches_with_only_that_bond's_atoms_moving_per_cm": [{"bond": "Si167–H168", "length_angstrom": 1.477, "with_H": {"harmonic": 2228, "anharmonic_fundamental": 2158}, "with_D": {"harmonic": 1603, "anharmonic_fundamental": 1566}}], "harmonic_modes_of_its_H_with_all_other_atoms_held_per_cm": [783, 940, 2194], "their_zero_point_energy_eV": {"H": 0.243, "D": 0.172}}, "run_times": ["r²SCAN relaxation in our DFT code, 32 runs (291 to 293 atoms): 58 to 576 s each on 16 vCPUs (AMD EPYC, AMD EPYC 9755, Intel Xeon, Intel Xeon 6975P-C).", "search of the defect's forms with the learned potential PET-MAD, 4 runs (291 to 293 atoms): 282 to 636 s each on 16 vCPUs (AMD EPYC, Intel Xeon).", "r²SCAN single point with a search for lower states in our DFT code, 8 runs (291 to 293 atoms): 122 to 439 s each on 16 vCPUs (AMD EPYC, Intel Xeon, Intel Xeon 6975P-C).", "r²SCAN rough single points on the proposed forms in our DFT code, 6 runs (291 to 293 atoms): 94 to 374 s each on 16 vCPUs (AMD EPYC, Intel Xeon).", "HSE06 relaxation in our DFT code, 4 runs (292 to 293 atoms): 342 to 1,183 s each on 16 vCPUs (AMD EPYC, AMD EPYC 9755, Intel Xeon, Intel Xeon 6975P-C).", "HSE06 single point with a search for lower states in our DFT code, 4 runs (291 to 292 atoms): 37 to 44 s each on one H200.", "HSE06 relaxation in our DFT code, 3 runs (291 atoms): 22 to 30 s each on one H200.", "HISS single point with a search for lower states in our DFT code, 4 runs (291 to 292 atoms): 51 to 62 s each on one H200.", "TASK single point with a search for lower states in our DFT code, 4 runs (291 to 292 atoms): 134 to 349 s each on 16 vCPUs (AMD EPYC, Intel Xeon).", "relaxations with a learned potential, and not DFT, 11 runs (292 to 293 atoms): 7 to 20 s each on one shared H100.", "HSE06 single point with a search for lower states in our DFT code, 4 runs (292 to 293 atoms): 617 to 1,173 s each on 32 vCPUs (AMD EPYC, AMD EPYC 9755, Intel Xeon).", "HISS single point with a search for lower states in our DFT code (292 atoms): 706 s on 32 vCPUs (AMD EPYC).", "r²SCAN displacements of hydrogen in our DFT code (292 atoms): 681 s on 16 vCPUs (AMD EPYC 9755).", "HSE06 relaxation in our DFT code (293 atoms): 917 s on 32 vCPUs (Intel Xeon).", "r²SCAN relaxation in our DFT code, 10 runs (292 to 293 atoms): 12 to 26 s each on one H100.", "r²SCAN single point with a search for lower states in our DFT code, 3 runs (293 atoms): 14 to 20 s each on one H100.", "HSE06 relaxation in our DFT code, 3 runs (293 atoms): 18 to 31 s each on one H100.", "HSE06 single point with a search for lower states in our DFT code (293 atoms): 40 s on one H100."]}